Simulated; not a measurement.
{"material": "A free film of cubic (fluorite, Fm-3m) CeO2 with (100) faces, 6 layers of cations thick, at its crystal's own lattice, with 1 × (H2O taken up) on each face of the cell", "series": ["A free film of cubic (fluorite, Fm-3m) CeO2 with (100) faces, 6 layers of cations thick, at its crystal's own lattice, with both faces ended alike. What changes is the ending.", "A free film of cubic (fluorite, Fm-3m) CeO2 with (100) faces, 6 layers of cations thick, at its crystal's own lattice, with n × (H2O taken up) on each face of the cell. What changes is the number n."], "method": "Plane-wave PAW DFT in VASP 6.6.1, with static nuclei and a 600 eV cutoff, on a neutral periodic film of Ce12O26H4 with 14 Å of vacuum and a dipole correction. It was cut from the crystal's r²SCAN+rVV10 structure (indexed on a cell of 5.427, 5.427 and 5.427 Å at 90.0°, 90.0° and 90.0°), with a face of 5.427 × 5.427 Å at 90.0°. Energies are on a 2×2 k-mesh that is shifted off Γ. Levels are on a 2×2 one with Γ, which can miss a band's edge, and so are HSE06's energies, as differences from r²SCAN+rVV10's. One-shot HSE06 is HSE06's energy and levels on r²SCAN+rVV10's orbitals, without self-consistency. There is no vibrational energy, substrate or electrode. The learned potential PET-MAD, with an electrostatic term of ours, relaxed 453 arrangements of a face on 1 cut of the crystal, with the inside held, and then 48 whole films. It also relaxed 4 starts made from the forms that like films take at another thickness or strain, in a smaller cell or in a like compound. With steps from PET-MAD, r²SCAN+rVV10 relaxed 3 structures, and this is the lowest that keeps the phase. The others ended +0.00 and +0.09 eV from it. No larger cell was searched, and no other phase unless this film or a like one fell into it. Every atom was free, with no symmetry. The other functionals' values are single points on that structure and on its crystal's. By our own marks, a film keeps its phase if at most a twentieth of its middle layers' bonds break, as few are new, and as vectors they lie within 0.35 Å of the crystal's on average. A bond that moves by over 1.2 Å counts as broken.", "known_errors": ["r²SCAN+rVV10's adsorption energies of water, with no vibrations, against 10 heats measured on oxides' powders: 39% off on average (our mark is 25%), and 10 are too large in size; the changes between them are 59% off (mark 50%), and 26 of 33 go the right way. This missed our marks.", "r²SCAN+rVV10's adsorption energies of water and ammonia, with no vibrations, against 6 from thermal desorption off single faces of TiO2 and MgO: 24% off on average (our mark is 25%), and 5 are too large in size; the changes between them are 40% off (mark 50%), and 6 of 6 go the right way. This met our marks.", "r²SCAN+rVV10's surface energies with water, against 7 measured on powders: 62% off on average (our mark is 25%), and 0 are too large in size; the changes between them are 92% off (mark 50%), and 13 of 17 go the right way. This missed our marks.", "The crystals' ionisation energies in HSE06, one-shot or self-consistent, against 9 from photoemission on oxides and GaN: 7% off on average (our mark is 10%), and 3 are too large in size; the changes between them are 71% off (mark 50%), and 24 of 27 go the right way. This missed our marks.", "A search with twice the effort, from another seed, found a lower form, by over 0.02 J/m², in 3 of 34 films with an ending or moved ions that keep their phase. The largest gain was 0.09 J/m², or 8% of their mean surface energy.", "The records give the forms so found, but a film with no such start may have missed as much.", "With hydrogen on the faces, the levels depend on which of several nearly tied arrangements is lowest. In 33 of our first 94 watered films with several forms, those within 0.1 eV of each other differed by over 0.5 eV in the vacuum's step, and by up to 1.9 eV, or 30% of an ionisation energy.", "In PBEsol, Quantum ESPRESSO's energies for each area differ from VASP's by 1.1% on average, in 82 of our bare films.", "On average over the 20 of our bare CeO2 films that had both, one-shot HSE06 differs from self-consistent HSE06 by 1.1% in the energy for each area, -0.05 eV (-0.7%) in the ionisation energy and +1.02 eV (+32.1%) in the gap."], "thickness_at_the_crystal's_density_nm": 1.63, "r²SCAN+rVV10_phase": "Of the 48 bonds that its middle has as cut, it has broken 0, and it has made 0 new. As vectors they lie 0.03 Å from the crystal's. The coordination there is 8.0. So it keeps its phase.", "energies": {"about": "The film's energy over that of its crystal and the gases, for the area of its two faces, so it's their mean. The cell takes up 2 H2O, as free molecules at 0 K.", "surface_energy_J_per_m2": {"r²SCAN+rVV10": 0.932, "r²SCAN": 0.782, "PBEsol": 0.754, "LDA": 0.77, "one-shot HSE06": 0.735, "HSE06": 0.75, "spread_as_percent_of_the_main_value": 21}, "the_compound's_usual_phase": "cubic (fluorite, Fm-3m)", "the_film's_energy_over_that_phase's_crystal_and_the_gases_meV_per_cation": {"r²SCAN+rVV10": 285.6, "r²SCAN": 239.6, "PBEsol": 230.9, "LDA": 235.7, "one-shot HSE06": 225.3, "HSE06": 229.6}, "coverage": "3.40 × (H2O taken up) per nm²", "energy_of_the_change_from_the_bare_film_eV": {"for": "each (H2O taken up)", "r²SCAN+rVV10": -1.814, "r²SCAN": -1.638, "PBEsol": -1.627, "LDA": -2.101, "one-shot HSE06": -1.424, "HSE06": -1.439, "methods_agree_on_the_sign": "yes"}}, "r²SCAN+rVV10_stress": {"about": "The film's stress beyond its crystal's, as the mean of its two faces. It's positive where a face would shrink, and x is along the cell's first axis.", "surface_stress_N_per_m": {"xx": -0.21, "yy": -0.22, "xy": -0.71}}, "levels_eV": {"the_top's_vacuum_over_the_bottom's": {"r²SCAN+rVV10": 0.0, "r²SCAN": 0.0, "PBEsol": 0.0, "LDA": 0.0, "HSE06": 0.0}, "about_the_edges": "Against the vacuum beside each face. The film's own edges are its last filled and first empty levels, wherever in the film they lie. The crystal's edges are those of the bulk, placed by the mean potential at the middle layers' cations, so they leave out surface states and confinement.", "the_film's_own_edges": {"r²SCAN+rVV10": {"top": {"ionisation_energy": 6.6, "electron_affinity": 4.48}, "bottom": {"ionisation_energy": 6.61, "electron_affinity": 4.48}, "gap": 2.13}, "one-shot HSE06": {"top": {"ionisation_energy": 7.15, "electron_affinity": 2.75}, "bottom": {"ionisation_energy": 7.15, "electron_affinity": 2.75}, "gap": 4.4}, "HSE06": {"top": {"ionisation_energy": 7.33, "electron_affinity": 3.85}, "bottom": {"ionisation_energy": 7.33, "electron_affinity": 3.85}, "gap": 3.48}}, "the_crystal's_edges": {"r²SCAN+rVV10": {"top": {"ionisation_energy": 6.7, "electron_affinity": 4.51}, "bottom": {"ionisation_energy": 6.7, "electron_affinity": 4.51}, "gap": 2.19}, "one-shot HSE06": {"top": {"ionisation_energy": 7.25, "electron_affinity": 2.79}, "bottom": {"ionisation_energy": 7.25, "electron_affinity": 2.79}, "gap": 4.46}, "HSE06": {"top": {"ionisation_energy": 7.41, "electron_affinity": 3.9}, "bottom": {"ionisation_energy": 7.41, "electron_affinity": 3.9}, "gap": 3.51}}, "change_in_the_crystal's_ionisation_energy_from_the_bare_film_as_the_faces'_mean": {"r²SCAN+rVV10": -0.87, "one-shot HSE06": -0.88, "HSE06": -0.89, "methods_agree_on_the_sign": "yes"}}, "r²SCAN+rVV10_structure": {"about": "Coordinations are Hoppe's effective ones, with their weighted bond lengths. An anion's charge is Bader's, with its hydrogens'. A face's anions are those down to 1.2 Å under its outer layer of cations.", "space_group_within_0.05_A": "P1", "its_cut_leaves_two_like_faces": true, "the_crystal": {"coordination": 8.0, "bond_A": 2.35, "bader_charge_e": 2.38, "anions": ["8 O on 4 cations at 2.35 Å, -1.19 e"]}, "layers_of_cations_from_the_top": {"coordination": [6.5, 7.8, 8.0, 8.0, 7.8, 6.5], "bond_A": [2.297, 2.345, 2.349, 2.349, 2.346, 2.297], "bader_charge_e": [2.37, 2.38, 2.38, 2.38, 2.38, 2.37]}, "spacings_between_them_A": [2.702, 2.717, 2.714, 2.717, 2.702], "their_changes_from_the_crystal's_percent": [-0.4, 0.1, 0.0, 0.1, -0.4], "each_face's_anions_and_any_foreign_ones_inside": {"top": ["1 O on 2 cations at 2.11 Å, -1.05 e", "1 O on 4 cations at 2.41 Å, -1.21 e", "2 OH on 2 cations at 2.39 Å, -0.65 e"], "bottom": ["1 O on 2 cations at 2.11 Å, -1.05 e", "1 O on 4 cations at 2.41 Å, -1.21 e", "2 OH on 2 cations at 2.39 Å, -0.65 e"]}, "cell_A": [[5.427, 0.0, 0.0], [0.0, 5.427, 0.0], [0.0, 0.0, 31.9]], "fractional_positions": {"H": "0.2430 0.2517 0.7813; 0.5539 0.5308 0.7590; 0.5318 0.0519 0.2410; 0.2530 0.7411 0.2187", "O": "0.3144 0.3111 0.7556; 0.6685 0.6616 0.7502; 0.8344 0.1609 0.7434; 0.2604 0.7453 0.6773; 0.2479 0.2463 0.6698; 0.7630 0.7552 0.6681; 0.7443 0.2568 0.6671; 0.2523 0.7517 0.5873; 0.2539 0.2519 0.5849; 0.7539 0.2511 0.5845; 0.7520 0.7511 0.5840; 0.2528 0.7513 0.5010; 0.7528 0.2516 0.5002; 0.2528 0.2512 0.5001; 0.7528 0.7515 0.4989; 0.7521 0.2503 0.4157; 0.2521 0.2522 0.4156; 0.2530 0.7521 0.4156; 0.7528 0.7506 0.4127; 0.2574 0.2421 0.3330; 0.7558 0.2610 0.3318; 0.2472 0.7456 0.3304; 0.7462 0.7584 0.3228; 0.1618 0.3320 0.2566; 0.6627 0.1665 0.2497; 0.3121 0.8121 0.2445", "Ce": "0.5316 0.0034 0.7126; 0.9894 0.4716 0.7123; 0.4995 0.5038 0.6279; 0.0061 0.9996 0.6277; 0.0010 0.5003 0.5426; 0.5048 0.0025 0.5426; 0.0042 0.0029 0.4575; 0.5012 0.4997 0.4575; 0.0002 0.5040 0.3724; 0.5050 0.9979 0.3722; 0.4724 0.4872 0.2878; 0.0041 0.0294 0.2874"}}, "run_times": ["a crystal's r²SCAN+rVV10 relaxation in VASP, with steps from PET-MAD (12 atoms): 352 s on 16 vCPUs (AMD EPYC).", "a search of the faces with the learned potential PET-MAD, 5 runs (36 to 42 atoms): 200 to 826 s each on 16 vCPUs (AMD EPYC, Intel Xeon).", "a film's r²SCAN+rVV10 relaxation in VASP, with steps from PET-MAD, 7 runs (36 to 42 atoms): 1,060 to 2,152 s each on 16 vCPUs (AMD EPYC, Intel Xeon).", "relaxations with the learned potential PET-MAD, 4 runs (36 to 42 atoms): 37 to 77 s each on 8 vCPUs (AMD EPYC, Intel Xeon).", "a film's single points in VASP, in r²SCAN+rVV10, r²SCAN, PBEsol and the LDA, with Bader's charges by critic2, 2 runs (36 to 42 atoms): 908 to 1,059 s each on 16 vCPUs (AMD EPYC).", "a film's one-shot HSE06 single point in VASP, after one in r²SCAN+rVV10, 2 runs (36 to 42 atoms): 349 to 558 s each on 16 vCPUs (AMD EPYC, Intel Xeon).", "a film's HSE06 single point in VASP, after one in r²SCAN+rVV10, 2 runs (36 to 42 atoms): 1,993 to 2,966 s each on 32 vCPUs (AMD EPYC, Intel Xeon).", "a crystal's single points in VASP, in r²SCAN+rVV10, r²SCAN, PBEsol and the LDA, with Bader's charges by critic2 (12 atoms): 243 s on 8 vCPUs (AMD EPYC).", "a crystal's one-shot HSE06 single point in VASP, after one in r²SCAN+rVV10, 2 runs (12 atoms): 156 to 158 s each on 8 vCPUs (AMD EPYC).", "a crystal's HSE06 single point in VASP, after one in r²SCAN+rVV10 (12 atoms): 1,001 s on 16 vCPUs (AMD EPYC).", "a crystal's single points in VASP, in r²SCAN+rVV10, r²SCAN, PBEsol and the LDA, with Bader's charges by critic2 (12 atoms): 230 s on 16 vCPUs (AMD EPYC).", "a crystal's HSE06 single point in VASP, after one in r²SCAN+rVV10 (12 atoms): 1,043 s on 32 vCPUs (AMD EPYC).", "a molecule's r²SCAN+rVV10 relaxation in VASP, and its single points in the other functionals (3 atoms): 457 s on 16 vCPUs (AMD EPYC)."]}